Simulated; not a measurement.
{"formula": "PmOI", "space_group": "P4/nmm", "property": "band gap", "method": {"name": "HSE06, without phonons or spin–orbit coupling, but for the values that name the coupling", "program": "our DFT code", "known_error": "In our tests on crystals other than halides to which it gave 4 to 6 eV, HSE06 missed 14 measured band gaps by 0.4 eV on average, nearly always too narrow, and 28 edges of absorption by as much, either way."}, "notes": ["HSE06's band edges were sought on its k-mesh, at points where the ground state's bands lie at or near their edges, and where its own levels pointed to a narrower gap. So a place that symmetry doesn't fix is usually taken from those bands, and is only rough.", "Real 4f levels can lie within the gap, and absorb light below it.", "Coordinates of k are in the reciprocal axes of the conventional cell.", "The remaining notes are on the crystal's structure and ground state.", "Pm is calculated as trivalent, with its 4f electrons held in the core, so their moment and levels are left out. Its PAW file is pslibrary's, regenerated with an added f projector that was set by agreement with VASP.", "The ground state's values with spin–orbit coupling are our DFT code's without it, plus the changes that VASP finds in r²SCAN, since our DFT code can't add it with our PAW files that hold 4f electrons in the core."], "caution": "The crystal's structure or ground state is in some doubt; see the notes after the results.", "values": {"band_gap_eV": 4.64, "gap_type": "indirect", "valence_top_at": "near k = (0.17, 0, 0)", "conduction_bottom_at": "near k = (0.38, 0.38, 0)", "least_direct_gap_eV": 4.72, "least_direct_gap_at": "Γ", "band_gap_with_spin_orbit_eV": 4.28, "least_direct_gap_with_spin_orbit_eV": 4.39}, "structure": {"origin_choice": 2, "cell": {"a": 4.034, "c": 9.208}, "sites": [["Pm", "2c", 0.25, 0.25, 0.1249], ["O", "2a", 0.75, 0.25, 0], ["I", "2c", 0.25, 0.25, 0.6712]], "relaxed_in": "r²SCAN+rVV10", "starting_structure": "a calculated one from the Alexandria database"}, "ground_state": {"method": "r²SCAN+rVV10", "program": "our DFT code", "energy_above_hull_meV_per_atom": 0, "band_gap_eV": 4.0, "band_gap_with_spin_orbit_eV": 3.63, "magnetic_order_without_4f_moments": "none"}, "notes_on_the_results": {"notes": ["The gap with spin–orbit coupling is HSE06's, less the 0.36 eV that the coupling takes from the gap in VASP's r²SCAN on this structure. That is only an estimate, and may be too wide, since VASP's band edges weren't searched for. The least direct gap with it is estimated in the same way. The coupling can't be added in our DFT code, since our PAW files with 4f electrons in the core are only scalar-relativistic.", "The remaining notes are on the crystal's structure and ground state.", "The ground state's band edges weren't searched for again with spin–orbit coupling, so its gap with that may be too wide."]}, "run_times": {"this_property": ["Our DFT code, HSE06 single point with band energies (6 atoms, 36 k-points, bands at 5 k-points): 39 s on 16 vCPUs (Intel Xeon)."]}}